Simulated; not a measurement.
{"formula": "DyCrTeO6", "space_group": "P-31c", "property": "magnetic ordering temperature, exchange couplings and magnons", "method": {"name": "r²SCAN+U (U = 1 eV on Cr) fit to collinear orders' energies, with a classical Monte Carlo", "program": "Our DFT code and UppASD 6.0.2", "known_error": "On oxides and fluorides with a U it was mostly too low, and came within a quarter of the measured ordering temperature for 7 of 9 in our first test but only 1 of 11 in a second, where it gave 0.1 to 2 times the measured one, and it was far too high for a ferromagnetic iodide."}, "notes": ["These values belong to the calculated collinear order, which may well not be the real one, and another order would have others.", "The couplings are from the energies of collinear orders, with the relaxed crystal held. 10 runs were made, in cells of up to 36 atoms. The k-meshes have 24 to 48 points.", "The model leaves out anisotropy, which can hold a collinear order against a small gain.", "The Curie–Weiss temperature is much rougher than an ordering temperature, and can have the wrong sign where couplings compete.", "A coupling's neighbours are the number of such pairs that an atom of its first site has, on average.", "With the same couplings, quantum spins S would have mean-field and Curie–Weiss temperatures (S + 1)/S times as large as these classical ones.", "With a U the couplings and magnons may still be too strong. Classical spins order too low, which can hide that in the temperature.", "The values leave out spin–orbit coupling.", "The remaining notes are on the crystal's structure and ground state.", "Dy is calculated as trivalent, with its 4f electrons held in the core, so their moment and levels are left out. Its PAW file is pslibrary's, regenerated with an added f projector that was set by agreement with VASP.", "In our tests on oxides, the gap in r²SCAN with a U missed measured ones by 0.5 eV on average, and was about as often too wide as too narrow.", "The ground state's values with spin–orbit coupling are our DFT code's without it, plus the changes that VASP finds in r²SCAN+U, since our DFT code can't add it with our PAW files that hold 4f electrons in the core.", "r²SCAN+U can choose the wrong magnetic order, or give one to a crystal that really has none."], "caution": "Some of these results are doubtful; see the notes after them.", "structure": {"cell": {"a": 5.119, "c": 9.716}, "sites": [["Dy", "2b", 0, 0, 0], ["Cr", "2c", "1/3", "2/3", 0.25], ["Te", "2d", "2/3", "1/3", 0.25], ["O", "12i", 0.009, 0.3653, 0.6401]], "relaxed_in": "r²SCAN+U (U = 1 eV on Cr)", "starting_structure": "a calculated one from the Materials Project"}, "values": {"neel_temperature_without_4f_moments_K": null, "mean_field_temperature_without_4f_moments_K": null, "curie_weiss_temperature_without_4f_moments_K": -31, "model_keeps_the_order": false, "magnon_bandwidth_meV": null, "mean_spins_with_what_they_induce_μB": {"Cr": 3.0}, "chief_couplings": [{"pair": "Cr–Cr", "distance_Å": 5.12, "neighbours": 6, "spins": "67% opposed", "J_meV": -1.37}, {"pair": "Cr–Cr", "distance_Å": 5.69, "neighbours": 6, "spins": "33% opposed", "J_meV": 0.04}, {"pair": "Cr–Cr", "distance_Å": 7.65, "neighbours": 6, "spins": "opposed", "J_meV": -0.01}]}, "ground_state": {"method": "r²SCAN+U", "program": "our DFT code", "energy_above_hull_meV_per_atom": 0, "magnetic_order_without_4f_moments": "antiferromagnetic"}, "notes_on_the_results": {"notes": ["They are fitted to E = −Σ J e·e over pairs of unit vectors, so a positive J favours parallel spins. There are 3 couplings, out to 7.7 Å, which take in those of longer bonds. The fit misses the energies by 0.00 meV per spin, where those energies span 5.6 meV per spin. The 4f spins of Dy are left out, since those electrons are held in the core. So these results are for the other spins alone. In the real crystal the 4f spins couple to those, which can change the order, its temperature and its magnons, most where the other spins' own couplings are weak.", "All of one atom's couplings add up to: Cr +2.86 meV. In such a sum each counts as positive where it favours this order. In the model, parallel spins lie 5.4 meV per spin above this order, with the structure held.", "Cooled in UppASD, the model ends in a spiral or canted state, 0.62 meV per spin below this order. That gain is 30.3% of the cooled state's energy. In that state the Cr–Cr pairs at 5.12 Å that are parallel in this order have a mean cosine of −0.50, and the Cr–Cr pairs at 5.12 Å that are opposed in this order have a mean cosine of −0.50.", "In a classical Monte Carlo (UppASD) the cooled state orders at 2.4 K, against 16 K in mean field. Since that state isn't the collinear order that was calculated, neither of its temperatures is given as a value. In two directions or three the order has next to no stiffness against a slow twist, since its couplings are weak there, or cancel. The Monte Carlo's figure then rests on what little holds the order together, and on the shape of the sample that was simulated, so it isn't given as a value. Whether and where the real crystal orders would also depend on quantum fluctuations and on the anisotropy, which is left out.", "The remaining notes are on the crystal's structure and ground state.", "Learned potentials relaxed some other structures of this formula and put them higher, and DFT didn't calculate them, so one may still be lower."]}, "run_times": {"this_property": ["Our DFT code, r²SCAN+U single point, 8 runs (36 atoms, spin-polarised): from 12 s to 24 s (both of those: 24 k-points) on 16 vCPUs (AMD EPYC), summing to 2.2 min.", "Our DFT code, r²SCAN+U single point, 2 runs (18 atoms, 48 k-points, spin-polarised): 15 to 18 s each on 4 vCPUs (AMD EPYC).", "UppASD, classical Heisenberg Monte Carlo temperature scan with the model's ground state (4 spins and 36 couplings per cell, supercells of some thousands of spins): 57 s on 16 vCPUs (Intel Xeon).", "Together these used 53 vCPU-minutes."]}}